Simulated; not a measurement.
{"formula": "C6H8O4", "space_group": "P-1", "property": "orbital make-up of the electronic states", "method": {"name": "r²SCAN+rVV10, with Löwdin's projections of the states", "program": "our DFT code", "known_error": "In our tests on 61 crystals, our DFT code and VASP agreed within 0.05 eV on a centre and 1 point on a share nine times in ten, but another choice of orbitals often changes a share by 10 to 60% of itself, and typically moves a centre by 0.1 eV, or by 0.3 for an early metal's d and 0.7 for a metal's p."}, "notes": ["Our DFT code projects the states on free atoms' orbitals, made orthogonal by Löwdin's method, and our own script averages over energy, so counts and shares are approximate.", "A shell's centre is the mean energy of the middle 80% of its filled states, over all its element's atoms, and its marks are the means around their 10% and 90% points. Its count includes its share of the bonds, so a formally empty shell has one too.", "What a shell has below the lowest energy that is counted, as in the 2s bands of N, O and F, is left out, so its count can be short.", "Energies are from the valence-band top, and states are counted down to −12 eV. A shell may have gaps between its marks, so its centre is a mean and needn't be a level. Weight in a distant band can pull a mark far out, and the centre too.", "The shares of the highest filled and the lowest empty state are means over any states that are degenerate with them. Those within 0.3 eV can differ, since a flatter band nearby can outweigh that state.", "The rest of the states lies in shells that aren't named, such as most elements' outer s, or in no orbital, as between the atoms.", "The remaining notes are on the crystal's structure and ground state.", "In a crystal of molecules, the gap in r²SCAN+rVV10 was typically 35 to 45% narrower than by G₀W₀ in our tests."], "structure": {"cell": {"a": 3.706, "b": 5.499, "c": 8.214, "alpha": 101.32, "beta": 101.84, "gamma": 102.47}, "sites": [["C", "2i", 0.1003, 0.3026, 0.1797], ["C", "2i", 0.0994, 0.1231, 0.0204], ["C", "2i", 0.3283, 0.7314, 0.3449], ["H", "2i", 0.0441, 0.7376, 0.3577], ["H", "2i", 0.2657, 0.1985, 0.9385], ["H", "2i", 0.4819, 0.683, 0.4568], ["H", "2i", 0.4851, 0.9125, 0.3289], ["O", "2i", 0.0591, 0.7545, 0.7125], ["O", "2i", 0.3018, 0.5414, 0.1908]], "relaxed_in": "r²SCAN+rVV10", "starting_structure": "a measured one from the Crystallography Open Database"}, "values": {"filled_shells": {"C 2p": {"electrons_per_atom": 2.6, "centre_eV": -4.39, "lower_mark_eV": -7.9, "upper_mark_eV": -1.0}, "H 1s": {"electrons_per_atom": 0.7, "centre_eV": -4.74, "lower_mark_eV": -9.7, "upper_mark_eV": -1.6}, "O 2p": {"electrons_per_atom": 4.4, "centre_eV": -3.01, "lower_mark_eV": -6.9, "upper_mark_eV": -0.2}}, "shares_within_0.3_eV_of_the_valence_band_top_percent": {"O 2p": 84, "C 2p": 12, "H 1s": 2, "the rest": 2}, "shares_within_0.3_eV_of_the_conduction_band_bottom_percent": {"C 2p": 68, "O 2p": 28, "H 1s": 1, "the rest": 3}, "shares_of_the_highest_filled_state_percent": {"O 2p": 78, "C 2p": 19, "H 1s": 1, "the rest": 1}, "shares_of_the_lowest_empty_state_percent": {"C 2p": 69, "O 2p": 27, "H 1s": 1, "the rest": 3}}, "ground_state": {"method": "r²SCAN+rVV10", "program": "our DFT code", "energy_above_hull_meV_per_atom": 246, "magnetic_order": "none"}, "notes_on_the_results": {"notes": ["The remaining notes are on the crystal's structure and ground state.", "Its volume ends 8% smaller than in the measured structure from which it began. The calculation leaves out thermal and zero-point expansion.", "Another structure of this formula, a measured one (COD 2016736) in space group P2_1/c, made of separate C₆H₈O₄ molecules whose atoms are bonded differently, lies 78 meV per atom below the crystal."]}, "run_times": {"this_property": ["Our DFT code, r²SCAN+rVV10 single point with density of states (18 atoms, 140 k-points, 1,232-point k-mesh for the density of states): 26 s on 16 vCPUs (Intel Xeon)."]}}